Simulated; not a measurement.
{"formula": "CuFeS2", "space_group": "I-42d", "property": "the elastic constants, and the bulk, shear and Young's moduli, in HSE06", "method": {"name": "small strains in HSE06, starting from the crystal as relaxed in HSE06", "program": "dft", "run_in": "HSE06", "as_run": ["The DFT code strained the relaxed crystal in HSE06. Its stresses aren't corrected for its coarse k-mesh, since r²SCAN may not hold this insulator's state."], "in_general": "The crystal is relaxed in HSE06, with D3 dispersion if its ground state is in HSE06+D3 or has layers, chains or molecules, and strained slightly along each independent direction, in its magnetic order. Each cell's atoms are relaxed on a coarse k-mesh, and r²SCAN's change of stress on a fine one corrects for that, except in magnetic, correlated or nearly gapless insulators. The moduli are Hill's means at 0 K. The DFT code relaxes the crystal and each strained cell's atoms, and gives the stresses. Our own scripts combine them and fit the constants."}, "notes": ["The DFT code strained the relaxed crystal in HSE06. Its stresses aren't corrected for its coarse k-mesh, since r²SCAN may not hold this insulator's state."], "values": {"bulk_modulus_in_HSE06_in_GPa": 77, "shear_modulus_in_HSE06_in_GPa": 26, "Young's_modulus_in_HSE06_in_GPa": 70}, "structure": {"cell": {"a": 5.328, "c": 10.511}, "sites": [["Cu", "4a", 0, 0, 0], ["Fe", "4b", 0, 0, 0.5], ["S", "8d", 0.2578, 0.25, 0.125]], "relaxed_in": "HSE06", "starting_structure": "a measured one from the Crystallography Open Database"}, "notes_on_the_results": {"notes": ["Elastic constants in GPa (atoms relaxed under strains of about 1%, x along a and y in the plane of a and b): C₁₁ = 101, C₁₂ = 63.9, C₁₃ = 65.8, C₃₃ = 98.6, C₄₄ = 33.2, C₆₆ = 33.4.", "A polycrystal, by Hill's mean: bulk modulus 76.9 GPa, shear modulus 25.8 GPa, Young's modulus 69.5 GPa, Poisson's ratio 0.35."]}, "run_times": {"this_calculation": ["HSE06 relaxation in a fixed cell for the elastic constants, 5 runs (8 atoms, 75 k-points, spin-polarised): from 3.7 min (3 steps) to 18 min (5 steps) on 16 vCPUs, summing to 54 min."]}}